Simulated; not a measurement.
{"formula": "CsErMnCl6", "space_group": "P312", "property": "electric field gradients and quadrupole couplings", "method": {"name": "r²SCAN+U+rVV10 (U = 1.7 eV on Mn)", "program": "our DFT code", "known_error": "In our tests on 74 crystals, none a known magnet or with a U, 83 quadrupole couplings lay typically 10% from the measured ones, but small ones can be far off, and in four salts with nearly degenerate d orbitals Fe's Mössbauer splittings were mostly 1.6 to 3 times too large."}, "notes": ["The gradients are for atoms at rest. Vzz is the tensor's principal value of largest size. A coupling is the size of eQVzz/h, for the isotope's tabulated quadrupole moment Q (Stone, IAEA, INDC(NDS)-0833, 2021).", "The gradients are those of the magnetic state, whose order, uneven filling of the orbitals or slight distortion can give a site a gradient or an asymmetry that the structure's symmetry forbids. Where it makes a site's atoms differ, the largest is given. An NQR line leaves out the hyperfine field of that order, which would split it.", "Any hyperfine field from the 4f moments of Er is left out.", "The remaining notes are on the crystal's structure and ground state.", "Er is calculated as trivalent, with its 4f electrons held in the core, so their moment and levels are left out. Its PAW file is pslibrary's, regenerated with an added f projector that was set by agreement with VASP.", "In our tests on five chlorides and bromides, the gap in r²SCAN with a U was up to 1.5 eV too narrow.", "r²SCAN+U+rVV10 can choose the wrong magnetic order, or give one to a crystal that really has none."], "caution": "The crystal's structure or ground state is in some doubt; see the notes after the results.", "structure": {"cell": {"a": 6.681, "c": 7.68}, "sites": [["Cs", "1a", 0, 0, 0], ["Er", "1d", "1/3", "2/3", 0.5], ["Mn", "1f", "2/3", "1/3", 0.5], ["Cl", "6l", 0.3763, 0.0071, 0.3069]], "relaxed_in": "r²SCAN+U+rVV10 (U = 1.7 eV on Mn)", "starting_structure": "a calculated one from the Alexandria database"}, "values": {"sites": {"Cs": {"Vzz_1e21_V_per_m2": -5.75, "asymmetry": 0.0, "isotope": "133Cs", "quadrupole_coupling_size_MHz": 0.477, "highest_NQR_line_MHz": 0.102}, "Er": {"Vzz_1e21_V_per_m2": null}, "Mn": {"Vzz_1e21_V_per_m2": -0.28, "asymmetry": 0.0, "isotope": "55Mn", "quadrupole_coupling_size_MHz": 2.21, "highest_NQR_line_MHz": 0.662}, "Cl": {"Vzz_1e21_V_per_m2": -4.54, "asymmetry": 0.56, "Vzz_axis": "at 88° to its shortest bond (to Mn)", "isotope": "35Cl", "quadrupole_coupling_size_MHz": 8.96, "highest_NQR_line_MHz": 4.71}}}, "ground_state": {"method": "r²SCAN+U+rVV10", "program": "our DFT code", "energy_above_hull_meV_per_atom": 37, "magnetic_order_without_4f_moments": "ferromagnetic", "kind_of_order_is_decided_in_this_method": false}, "notes_on_the_results": {"notes": ["In 10²¹ V/m², Vzz comes out as +0.65 (asymmetry 0.00) at Er. That isn't given as a value, since the 4f electrons are frozen as a round shell, which leaves out their own gradient.", "By Löwdin's projections, Cl's p orbital along the axis of Vzz holds 1.90 electrons, and the two across it 1.82 each on average. These counts move charge from anions to cations, so they compare only between sites with like neighbours, and to about 0.03 electron. In our tests an imbalance of under 0.2 electron followed the gradient poorly.", "The remaining notes are on the crystal's structure and ground state.", "The magnetic order is undecided, since the lowest states are too close to rank with confidence.", "The gap depends on the order: in r²SCAN+U+rVV10 and on the same k-points, another state, with opposed spins and no net moment, has a gap that is 0.08 eV wider."]}, "run_times": {"this_property": ["Our DFT code, r²SCAN+U+rVV10 single point with electric field gradients (9 atoms, 192 k-points, spin-polarised): 16 s on 16 vCPUs (AMD EPYC).", "Our DFT code, r²SCAN+U+rVV10 single point (9 atoms, 192 k-points, spin-polarised): 21 s on 16 vCPUs (AMD EPYC).", "Together these used 9.9 vCPU-minutes."]}}